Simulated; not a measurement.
{"formula": "Y5Sb4Te", "space_group": "Immm", "property": "optical response and colour of a metal", "method": {"name": "r²SCAN+rVV10", "program": "dft", "known_error": "In our tests on 21 metals, its reflectance near 633 nm missed the measured one by 4 percentage points in the median, but by 19 to 28 in copper, TiN and AuAl₂, and in an earlier test by 38 in VN."}, "notes": ["The spectrum is that of independent particles, without local fields or spin–orbit coupling. The free electrons' damping isn't calculated, but taken as 0.1 eV. The transitions between bands are smeared by 0.1 eV, and their lifetimes, which would smooth peaks and dips, are left out.", "A reflectance is a flat surface's at normal incidence, and the colour is that of its mirror reflection in daylight. They and ε are means over polarisations. The film is free-standing and has that mean ε, and the sunlight is AM1.5G. The sphere is far smaller than the wavelength, and a value for a range is a mean over photon energy.", "The lowest plasmon is taken as the first energy at which ε₁ rises through zero with an ε₂ under 2, or under 5 if that zero is sharp. The strongest peak of energy loss can lie far higher."], "values": {"unscreened_plasma_energy_of_free_electrons_eV": 3.14, "least_unscreened_plasma_energy_over_polarisations_eV": 2.94, "polarisation_of_plasmon_and_onset": "along b", "lowest_plasmon_eV": 0.86, "interband_onset_eV": 0.96, "width_of_clear_window_above_plasmon_eV": 0.09, "reflectance_percent": {"450 nm": 37, "550 nm": 39, "633 nm": 37, "650 nm": 37}, "permittivity_at_633_nm": {"ε1": 11, "ε2": 9.7}, "interband_ε2": {"0.5 eV": 2.2, "0.75 eV": 0.83, "1 eV": 1.3, "1.25 eV": 5.4, "1.5 eV": 6.7, "2 eV": 9.9, "3 eV": 10, "5 eV": 10}, "colour_CIELAB": {"L*": 68, "a*": -2, "b*": 1, "C*": 2}, "sunlight_absorbed_by_an_opaque_piece_percent": 62, "daylight_through_a_10_nm_film_percent": 36, "width_of_hyperbolic_range_eV": 0.0, "absorption_of_a_small_sphere_in_water_um2_per_um3": {"400 to 700 nm": 12, "700 to 1350 nm": 4.3}, "mean_interband_ε2_from_800_to_2500_nm": 3.1}, "structure": {"cell": {"a": 4.369, "b": 6.173, "c": 21.838}, "sites": [["Y", "2a", 0, 0, 0], ["Y", "4i", 0, 0, 0.1994], ["Y", "4i", 0, 0, 0.3955], ["Sb", "4j", 0.5, 0, 0.0989], ["Sb", "4j", 0.5, 0, 0.2993], ["Te", "2d", 0.5, 0, 0.5]], "relaxed_in": "r²SCAN+rVV10", "starting_structure": "a calculated one from the Alexandria database"}, "ground_state": {"method": "r²SCAN+rVV10", "program": "dft", "energy_above_hull_meV_per_atom": 3, "magnetic_order": "none"}, "notes_on_the_results": {"notes": ["The free electrons' plasma energy is 3.14 eV (3.1 along a, 3.3 along b and 2.9 along c). The plasmon is given for light polarised along b, where the crystal conducts best. With the transitions between bands, the lowest plasmon lies at 0.86 eV, where that polarisation's ε₁ rises through zero and ε₂, with the free electrons' part, is 2.3. With such a loss a zero counts only if its width is under a fifth of its energy, and this one's width is 0.11 eV, which depends on the assumed damping. By axis, the lowest plasmons are: 0.87 eV along a, 0.86 eV along b and 0.89 eV along c.", "Up to 8 eV, the mean ε₂ of the transitions between bands has local peaks of 11 at 2.4 eV and 7.3 at 6.9 eV. For light polarised along b, the ε₂ of the transitions between bands first reaches 1 at 0.96 eV. It stays under 1 from the plasmon up to 0.96 eV, which is a clear window of 0.09 eV, less than the transitions are smeared by.", "Between 0.5 and 5 eV, a small sphere of it in water absorbs with its most prominent peak at 0.80 eV, where its cross-section for each volume is 31 μm² per μm³ and ε is −3.9 + 2.7i for the polarisation that absorbs most. By 5 eV that cross-section has risen further, to 47. The sphere's plasmon needs ε₁ near −3.5 and a small ε₂.", "From 4.92 eV to 5.07 eV, ε₁ is negative for one polarisation and positive for another. But to count as hyperbolic it has to be larger in size than ε₂ in both, and no such range is 0.05 eV wide. Within that stretch it comes nearest at 5.00 eV, where ε is 0.61 + 10i along a, −0.64 + 10i along b and −0.31 + 10i along c."]}, "run_times": {"this_property": ["r²SCAN+rVV10 single point with independent-particle optics (10 atoms, 240 k-points, 105 empty bands, k·p interpolation between the k-points): 9.8 min on 16 vCPUs (AMD EPYC)."]}}